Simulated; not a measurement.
{"formula": "Cu2CdSiTe2S2", "space_group": "Fmm2", "property": "point defect", "of": {"defect": "F on Te's site"}, "method": {"name": "HSE06 supercell at one k-point, with the atoms held where r²SCAN left them after a search in PBEsol, and corrected for its size", "program": "VASP 6.6.1, with our DFT code for the band gap and the permittivities, and pydefect 0.10.1 for the correction"}, "notes": ["Charges from +1 to −1 were calculated, in a supercell of 48 atoms whose images lie 10.7 Å apart. There, at one mean-value k-point, away from Γ, VASP relaxed 13 defect structures with PBEsol, and then, with r²SCAN, the best at each charge that the defect held. A relaxation stops, often at its first step in the second functional, once it is predicted to gain under 4 meV more in the first or 8 meV in the second, and that gain is counted. One that runs out of steps may have up to 50 meV left. The size correction (after Kumagai and Oba) uses a static permittivity of 10.9 to 12.3 by axis.", "Only the nearest neighbours are listed, so longer bonds may be left out.", "The remaining notes are on the crystal's structure and ground state.", "r²SCAN puts Cu's and Ag's filled d levels too high, so such a compound's gap is typically 0.6 to 1.1 eV too narrow, and can close."], "caution": "Some of these results are doubtful; see the notes after them.", "structure": {"cell": {"a": 8.194, "b": 8.265, "c": 11.006}, "sites": [["Cu", "8b", 0.25, 0.25, 0], ["Cd", "4a", 0, 0, 0.2079], ["Si", "4a", 0, 0, 0.7114], ["Te", "8c", 0, 0.231, 0.859], ["S", "8d", 0.2143, 0, 0.5947]], "relaxed_in": "r²SCAN", "starting_structure": "a calculated one from the Open Quantum Materials Database"}, "values": {"host_band_gap_eV": 1.17, "stable_charges": [1, -1], "further_charges_may_be_stable": true, "transition_levels": [{"charges": "+1/-1", "above_valence_band_eV": 1.09, "below_conduction_band_eV": 0.08}]}, "ground_state": {"method": "r²SCAN", "program": "our DFT code", "energy_above_hull_meV_per_atom": 77, "magnetic_order": "none"}, "notes_on_the_results": {"notes": ["VASP then ran HSE06 on two of the defect's structures and on the perfect cell, with the atoms held. Those are the states that were stable in r²SCAN or might become so, and the hybrid hasn't tested any other charge. The valence-band top is the perfect cell's highest level, moved by r²SCAN's step from its k-point to the true top, and the gap of 1.2 eV is HSE06's by our DFT code. These values leave out spin–orbit coupling, which narrows the ground state's gap by 0.02 eV.", "As the Fermi level rises through the gap, the defect's charge goes from +1 to −1. (+1/−1) lies 1.09 eV above the valence-band top and 0.08 eV below the conduction-band bottom. It takes more than one electron at once, but there the charge 0 lies 0.06 eV higher by a hydrogen-like estimate, so near that a negative U isn't shown.", "Counting from the valence-band top, the study from r²SCAN's energies, in the same gap, has (+1/−1) at 0.95 eV.", "At a charge of +1, it has 1 Si at 1.63 Å, where Te had 1 Si at 2.51 Å, 2 Cu at 2.57 Å and 1 Cd at 2.78 Å (of which 2 Cu are now 3.87 Å away and 1 Cd is now 3.05 Å away), and lies 1.1 Å off the site. At a charge of −1, it has 2 Cu at 2.13 Å and 1 Cd at 2.35 Å, where Te had 1 Si at 2.51 Å, 2 Cu at 2.57 Å and 1 Cd at 2.78 Å (of which 1 Cd is now 3.52 Å away and 1 Si is now 3.56 Å away), and lies 1.7 Å off the site, and one Cd atom has moved 1.0 Å towards the defect's site.", "The level (+1/−1) lies so near the conduction-band bottom that the charge −1 may not be stable."], "on_the_method": {"known_error": "Twenty donors' levels were 0.13 eV from measured ones on average, but the eight deeper than 0.1 eV were 0.3 off and the worst 1.2."}}, "run_times": {"this_property": ["Our DFT code, r²SCAN single point (8 atoms, 4×4×4 k-mesh): 12 s on 4 vCPUs (AMD EPYC).", "Our DFT code, HSE06 single point with band energies (8 atoms, 75 k-points, bands at 1 k-point): 56 s on 16 vCPUs (AMD EPYC).", "Our DFT code, r²SCAN single point with band energies (8 atoms, 5×5×5 k-mesh, bands at 4 k-points): 17 s on 4 vCPUs (AMD EPYC).", "Our DFT code, r²SCAN DFPT Γ-point phonons, permittivity and Born charges with their ground state (8 atoms, 200 k-points, further k-points of its own for the field's response): 84 s on 16 vCPUs (AMD EPYC).", "pydefect, finite-size charge corrections, 13 runs: 2 to 3 s each on 4 vCPUs (AMD EPYC), summing to 28 s.", "Its runs, timed or not, include those on the perfect crystal, and the semilocal search for the defect's structures."]}}